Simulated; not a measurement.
{"material": "amorphous Si₆₉Zr₁₈Al₁₃ oxynitride with 58% N", "family": "silicate glasses and oxynitrides", "design": {"base": "Si", "second": "Zr", "second_percent": 18, "third": "Al", "third_percent": 13, "fourth": null, "fourth_percent": 0, "nitrogen": 58}, "nominal_atomic_percent": {"Al": 5.2, "N": 34.8, "O": 25.2, "Si": 27.6, "Zr": 7.2}, "method": "One cell of this glass, which learned potentials quenched from the melt and DFT then relaxed. One cell's values scatter about the glass's. Springs kept the hot anions from pairing. So fast a quench leaves more disorder than a real glass has, and the composition may really crystallise or unmix. VASP then calculated the cells in r²SCAN+rVV10 at one k-point, without spin. A cell counts as relaxed if no force is over 0.15 eV/Å. A learned potential proposes how the ions follow a strain or a field, and directions in which it slides are pinned. That can leave one cell's modulus a fifth too high. The moduli are Voigt's averages, an upper bound. Neighbours are counted within 1.32 times the cation's usual distance to its three nearest anions, and their means are over the cations. The mean bond length averages each kind of bond's median. The formation energy is from the elements' crystals and molecules, whose runs had their own cutoff and k-meshes, with no correction. The electrons' responses are plain r²SCAN's. The spectrum is of independent electrons on a finer mesh, with the empty bands raised by HSE06's shift. Tauc's line is fitted where α is 30,000 to 200,000 per cm, and no gap is given where it ends well below the cells' lowest transitions. The index is at 633 nm, from ε∞ in a finite field, with that spectrum's dispersion.", "check_against_measurements": {"summary": "Against measurements on dense films and bulk glasses of oxides and oxynitrides, this method's mean error, and its root-mean-square error in a change, were: density 1% low and 5% (45 cases); Young's modulus 18% low and 21% (29 cases); index 1% high and 3% (34 cases); dielectric constant κ 3% low and 37% (76 cases); Tauc gap 13% low and 23% (31 cases, and 1 with no value). Over amorphous materials of all sorts, they were 1% high and 2% for 50 bond lengths, and 1% high and 13% for 53 coordination numbers. No formation energy or thermal conductivity was compared.", "properties": {"density": {"bar": "met", "least_change_taken_as_resolved": "12%"}, "Young's modulus": {"bar": "missed, with an error in a change of 21% (23% among films), against a bar of 11% and 64% for predicting no change", "least_change_taken_as_resolved": "26%"}, "refractive index": {"bar": "missed, with an error in a change of 4.1% among films, against a bar of 3.5% and 19% for predicting no change", "least_change_taken_as_resolved": "7%"}, "dielectric constant κ": {"bar": "missed, with an error in a change of 37% (45% among films), against a bar of 15% and 90% for predicting no change", "least_change_taken_as_resolved": "57%"}, "Tauc gap": {"bar": "missed, with an error in a change of 23%, against a bar of 9% and 39% for predicting no change", "least_change_taken_as_resolved": "26%"}, "mean bond length": {"bar": "missed, with an error in a change of 2.7% among films, against a bar of 2% and 22% for predicting no change", "least_change_taken_as_resolved": "4%"}, "mean coordination number": {"bar": "missed, with an error in a change of 13% (15% among films), against a bar of 10% and 69% for predicting no change", "least_change_taken_as_resolved": "17%"}}}, "atoms_in_the_cell": {"Al": 5, "N": 33, "O": 24, "Si": 26, "Zr": 7}, "density_g_per_cm3": 3.471, "youngs_modulus_gpa": 165.537, "mean_coordination": 4.342, "mean_bond_length_angstrom": 1.841, "formation_energy_ev_per_atom": -1.941, "static_dielectric_constant": 9.547, "refractive_index": 1.999, "tauc_gap_ev": 3.78, "bulk_modulus_gpa": 126.154, "shear_modulus_gpa": 64.597, "electronic_dielectric_constant": 3.856, "hse06_gap_between_levels_at_gamma_ev": 3.416, "failures": [], "structure_from_the_learned_potential": {"cubic_cell_side_angstrom": 10.404, "positions_angstrom": {"Al": [[10.07, 8.711, 0.664], [4.669, 7.238, 1.646], [5.68, 2.565, 9.649], [8.712, 2.427, 8.224], [5.829, 6.961, 6.24]], "N": [[8.116, 6.206, 3.283], [0.481, 8.067, 6.649], [1.215, 7.6, 1.022], [3.267, 7.045, 2.992], [9.62, 1.23, 9.477], [7.009, 1.948, 8.614], [1.909, 8.684, 4.641], [9.15, 9.903, 5.079], [0.474, 6.693, 3.836], [5.154, 5.889, 4.898], [8.149, 9.939, 7.726], [9.799, 4.171, 3.014], [2.268, 6.108, 5.977], [4.267, 2.266, 8.364], [5.676, 4.407, 9.864], [3.043, 3.663, 10.328], [9.357, 6.572, 8.487], [5.325, 10.12, 8.271], [3.759, 6.334, 0.36], [8.981, 4.214, 8.389], [3.147, 2.053, 2.289], [4.387, 7.559, 7.417], [4.77, 4.35, 2.107], [1.871, 6.934, 8.697], [6.75, 5.648, 7.331], [1.044, 0.821, 4.857], [1.879, 3.596, 4.945], [9.469, 2.42, 6.447], [0.728, 2.565, 1.127], [10.217, 10.299, 1.547], [3.904, 4.971, 7.909], [8.281, 8.086, 1.0], [3.916, 0.721, 5.827]], "O": [[7.116, 10.238, 10.251], [0.156, 4.98, 0.254], [6.592, 0.121, 5.524], [1.758, 5.038, 2.217], [8.608, 2.226, 1.445], [9.3, 5.383, 5.754], [2.795, 10.324, 8.008], [4.728, 8.984, 4.369], [9.333, 1.613, 3.831], [2.692, 0.914, 0.062], [2.944, 9.687, 2.545], [0.207, 0.302, 7.232], [10.346, 8.924, 9.231], [6.207, 6.47, 1.831], [3.542, 8.706, 9.939], [8.17, 5.481, 0.474], [5.489, 8.881, 1.424], [1.678, 3.389, 7.97], [4.531, 3.235, 4.194], [7.267, 3.265, 3.537], [5.362, 1.933, 0.992], [5.148, 0.971, 3.325], [7.184, 8.021, 5.975], [6.095, 7.926, 9.557]], "Si": [[4.119, 0.778, 7.604], [2.521, 7.356, 10.227], [9.67, 10.308, 8.464], [8.466, 5.514, 7.36], [7.8, 9.502, 6.045], [5.56, 5.054, 8.344], [9.288, 5.275, 9.701], [6.903, 0.293, 8.657], [4.777, 8.562, 8.746], [6.833, 8.758, 0.386], [1.206, 7.281, 5.35], [3.286, 8.605, 3.705], [9.502, 5.607, 3.976], [0.458, 4.158, 1.647], [4.288, 4.722, 0.491], [2.367, 2.336, 0.787], [4.763, 2.639, 2.547], [0.31, 7.54, 8.21], [3.159, 3.512, 8.591], [9.78, 1.139, 5.406], [1.622, 6.683, 2.417], [8.692, 2.81, 2.963], [7.844, 6.578, 1.646], [9.871, 1.388, 0.75], [3.07, 6.426, 7.47], [5.178, 0.14, 4.777]], "Zr": [[4.11, 0.203, 1.223], [1.784, 9.882, 6.412], [0.553, 3.842, 6.435], [2.771, 1.924, 4.389], [6.29, 5.031, 3.482], [3.359, 5.055, 4.326], [0.165, 9.855, 3.549]]}}, "structure_relaxed_by_dft": {"cubic_cell_side_angstrom": 10.398, "positions_angstrom": {"Al": [[10.062, 8.697, 0.654], [4.663, 7.239, 1.651], [5.693, 2.57, 9.648], [8.707, 2.427, 8.225], [5.821, 6.96, 6.218]], "N": [[8.101, 6.2, 3.293], [0.471, 8.064, 6.639], [1.208, 7.59, 1.009], [3.262, 7.056, 2.983], [9.628, 1.225, 9.465], [7.005, 1.94, 8.599], [1.913, 8.681, 4.638], [9.15, 9.888, 5.084], [0.461, 6.705, 3.825], [5.126, 5.888, 4.893], [8.146, 9.924, 7.72], [9.795, 4.159, 3.028], [2.25, 6.093, 5.965], [4.269, 2.269, 8.365], [5.676, 4.412, 9.85], [3.043, 3.657, 10.323], [9.348, 6.569, 8.494], [5.316, 10.113, 8.271], [3.748, 6.328, 0.372], [8.955, 4.212, 8.404], [3.161, 2.059, 2.286], [4.382, 7.549, 7.399], [4.762, 4.348, 2.11], [1.866, 6.92, 8.682], [6.741, 5.635, 7.302], [1.052, 0.824, 4.863], [1.897, 3.588, 4.954], [9.458, 2.439, 6.452], [0.729, 2.556, 1.14], [10.201, 10.284, 1.546], [3.895, 4.967, 7.91], [8.276, 8.073, 0.996], [3.929, 0.723, 5.827]], "O": [[7.107, 10.225, 10.244], [0.157, 4.98, 0.267], [6.601, 0.132, 5.523], [1.761, 5.036, 2.237], [8.609, 2.22, 1.444], [9.291, 5.391, 5.756], [2.784, 10.342, 7.998], [4.735, 8.993, 4.366], [9.342, 1.603, 3.847], [2.689, 0.91, 0.066], [2.955, 9.708, 2.554], [0.18, 0.314, 7.187], [10.355, 8.922, 9.212], [6.195, 6.459, 1.834], [3.537, 8.694, 9.917], [8.161, 5.463, 0.492], [5.484, 8.869, 1.426], [1.666, 3.39, 7.963], [4.534, 3.242, 4.203], [7.248, 3.245, 3.517], [5.372, 1.944, 0.99], [5.166, 0.981, 3.323], [7.178, 8.016, 5.963], [6.088, 7.918, 9.546]], "Si": [[4.126, 0.788, 7.598], [2.516, 7.342, 10.212], [9.668, 10.299, 8.449], [8.456, 5.512, 7.365], [7.801, 9.496, 6.039], [5.553, 5.057, 8.33], [9.277, 5.27, 9.708], [6.9, 0.286, 8.648], [4.77, 8.552, 8.729], [6.828, 8.742, 0.387], [1.199, 7.281, 5.341], [3.291, 8.611, 3.708], [9.492, 5.605, 3.976], [0.459, 4.15, 1.659], [4.287, 4.72, 0.488], [2.367, 2.338, 0.792], [4.779, 2.638, 2.553], [0.308, 7.527, 8.197], [3.15, 3.508, 8.589], [9.782, 1.129, 5.444], [1.623, 6.688, 2.412], [8.69, 2.79, 2.969], [7.834, 6.57, 1.653], [9.872, 1.381, 0.749], [3.063, 6.414, 7.454], [5.187, 0.152, 4.778]], "Zr": [[4.121, 0.209, 1.21], [1.779, 9.869, 6.415], [0.555, 3.859, 6.419], [2.778, 1.913, 4.383], [6.283, 5.021, 3.484], [3.354, 5.053, 4.306], [0.161, 9.865, 3.548]]}}, "run_times": ["melt and quench on the learned potential PET-MAD-S 1.6 (with VASP's single points, to correct its pressure), 6 runs (95 to 100 atoms): 6,483 to 7,490 s each on 4 vCPUs (AMD EPYC).", "r²SCAN+rVV10 relaxation in VASP, 6 runs (95 to 100 atoms): 289 to 513 s each on 16 vCPUs (AMD EPYC, Intel Xeon).", "r²SCAN response to a field in VASP, 4 runs (95 to 100 atoms): 971 to 1,748 s each on 16 vCPUs (AMD EPYC, Intel Xeon).", "r²SCAN+rVV10 force constants in VASP, 4 runs (95 to 100 atoms): 353 to 645 s each on 16 vCPUs (AMD EPYC, Intel Xeon).", "r²SCAN+rVV10 elastic constants in VASP, 6 runs (95 to 100 atoms): 498 to 906 s each on 16 vCPUs (AMD EPYC, Intel Xeon).", "HSE06 levels in VASP, 4 runs (95 to 100 atoms): 108 to 212 s each on 16 vCPUs (AMD EPYC, Intel Xeon).", "r²SCAN optical spectrum in VASP, 4 runs (95 to 100 atoms): 356 to 750 s each on 16 vCPUs (Intel Xeon)."]}